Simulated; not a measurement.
{"formula": "Au2MnIn", "space_group": "P2/m", "property": "magnetocrystalline anisotropy and orbital moments", "method": {"name": "r²SCAN with spin–orbit coupling, in the projected form, by second variation, summed by tetrahedra", "program": "dft", "known_error": "On 20 ferromagnetic metals in our tests, given their measured structures and orders, it had the measured easy direction for 16 and the anisotropy constant within a factor of two for 10, but another order can reverse its sign. r²SCAN has no unique form for spins that can tilt. On 60 random magnets with small cells, in the DFT code but with smearing, older PAW data and coarser k-meshes, the spin–orbit part in its multicollinear form, which we trust less, differed from the projected form's by a median of 21%, and had the other sign for 6. In the projected form, second variation came within 10% of self-consistent runs for 56 of the 58 of those that had both."}, "notes": ["These values belong to the calculated collinear order, which may well not be the real one, and another order would have others.", "The anisotropy is for 0 K, and includes the dipolar energy. We haven't tested the orbital moments against measurements.", "The remaining notes are on the crystal's structure and ground state.", "r²SCAN can give a metal moments that are too large, or that the real one lacks, and can choose the wrong order."], "caution": "Some of these results are doubtful; see the notes after them.", "values": {"anisotropy_constant_MJ_per_m3": 0.036, "anisotropy_energy_meV_per_magnetic_atom": 0.017, "easy_axis": "[1 0 −0.11]", "hard_axis": "[102]", "direction_is_clear_of_the_k_point_error": false, "spin_magnetisation_T": 0.7, "orbital_moments_μB": {"spins along [1 0 −0.11]": {"Au": 0.019, "Mn": -0.008, "In": -0.003}, "spins along b": {"Au": 0.019, "Mn": -0.009, "In": -0.003}}}, "structure": {"cell": {"a": 3.307, "b": 3.353, "c": 6.593, "beta": 91.76}, "sites": [["Au", "2m", 0.482, 0, 0.7768], ["Mn", "1b", 0, 0.5, 0], ["In", "1f", 0, 0.5, 0.5]], "relaxed_in": "r²SCAN", "starting_structure": "a calculated one from the Alexandria database"}, "ground_state": {"method": "r²SCAN", "program": "dft", "energy_above_hull_meV_per_atom": 73, "magnetic_order": "ferromagnetic", "kind_of_order_is_decided_in_this_method": false}, "notes_on_the_results": {"notes": ["Spin–orbit coupling is added to the collinear state by second variation. In r²SCAN the spin moments within atomic spheres are Au 0.05, Mn 4.22 μB.", "The easiest direction comes out as [1 0 −0.11]. Spins along b cost 0.017 meV per magnetic atom more, and along [102], the hardest, 0.064. The barrier between the first two is K = 0.036 MJ/m³, to within about 0.140 from the k-points and how they are summed. K is too near its error, so which direction is easier isn't settled.", "In meV per magnetic atom, the energy along b less that along [1 0 −0.11] is made of −0.001 from spin–orbit coupling in second variation with smearing, +0.019 from removing the smearing and −0.001 from the dipolar fields between the atoms (without a sample's shape). Half the change in each element's spin–orbit energy is Au −0.013, Mn −0.004, In −0.007. That splits what two elements cause together equally between them, and would add up to the first part if second order were exact. Here the shares add up to −0.024, which is far from it, so they are at best a rough guide to which element causes the anisotropy.", "Orbital moments are means over a site's atoms, projected on orthogonalised (Löwdin) atomic orbitals, in second variation, and positive where parallel to the atom's spin.", "The anisotropy field 2|K|/M would be 0.131 T and the hardness 0.31, but no field, magnetic hardness or energy product is given as a value, since K's sign isn't settled.", "The elements' parts add up to far more than the first part, as second order isn't enough, so second variation may be far off a self-consistent result.", "The dipolar part is summed over the spin density of the run without spin–orbit coupling. It leaves out each atom's field on itself, taking an atom to be all the points that lie nearest to it.", "In its projected form, r²SCAN sees the spin density only along the direction that is being tested, so a tilt of the spins away from that direction has no exchange field.", "By the DFT code's own check, second variation's spin–orbit part may be off even in sign, through terms of higher order in the coupling or too coarse a k-mesh.", "The finest k-mesh has 13,824 points. The directions' energies are summed on it by tetrahedra, which have no smearing but converge more slowly with the k-mesh. The density, the spin and orbital moments and the elements' shares have a Gaussian smearing of 0.1 eV. The PAW data and the cutoff, of 528 eV, are the defaults of the DFT code.", "The remaining notes are on the crystal's structure and ground state.", "The magnetic order is undecided, since the lowest states are too close to rank with confidence."]}, "run_times": {"this_property": ["r²SCAN single point (4 atoms, 512 k-points, spin-polarised): 26 s on 4 vCPUs (Intel Xeon).", "NumPy and SciPy, dipolar sum over the spin density: 2 s on 4 vCPUs (Intel Xeon).", "r²SCAN single point with force-theorem magnetic anisotropy, continued from the converged state, 2 runs (4 atoms, 512 k-points, spin-polarised): 5.5 min (4,096-point k-mesh for the non-self-consistent bands) and 12 min (13,824-point k-mesh for the non-self-consistent bands) on 4 vCPUs (Intel Xeon).", "Together these used 72 vCPU-minutes."]}}